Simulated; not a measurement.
{"material": "amorphous SiO₂/largely crystalline HfO₂ with an oxide layer of 75% La and 25% Dy", "family": "dipole layers between amorphous silica and largely crystalline hafnia", "design": {"dopant": "La", "codopant": "Dy", "share": 25}, "added_cations_1e14_per_cm2": {"Dy": 1.81, "La": 5.44}, "method": "Learned potentials made this structure. NEP89 quenched the two films, and PET-MAD relaxed them, and then, with every mass set to 25 u, melted the middle of the stack at 5000 K, held it at 3200 K for 4.5 ps, cooled it to 1400 K in 9 ps and then to 100 K, and relaxed it. r²SCAN in our DFT code at 500 eV (PAW, Γ point, dipole correction) then relaxed it for up to 12 steps, towards 0.12 eV/Å. Atoms tagged 0 stayed where the potentials put them, and those tagged 2 moved as one body. The undoped stacks' and crystalline oxides' values were calculated beforehand in our DFT code, with the same PAW files. A threshold shift is the vacuum step of a blank, which is the same stack with a layer of HfO₂, less this stack's. The learned potential is poor for open 4f shells, so it melted Y in place of Dy, and only the DFT relaxation tells the two apart. There Dy is trivalent, with its 4f electrons held in the core, so their levels are left out of the gap.", "check_against_measurements": "This method missed its check: for six elements, differences between mean shifts were 0.32 V off, where 0.25 was allowed and predicting no change gives 0.44. That supports a large change's direction, and not its size. The other quantities are unchecked. Measured with Dy alone, in other stacks: about −0.25 V from a 1 nm cap, of which an unknown share reached the interface (Van Elshocht et al., Journal of Vacuum Science and Technology B 27, 209, 2009).", "limits": "There is no silicon channel, gate metal or fixed charge, and the layer was put at the interface by hand. The potentials have no explicit long-range electrostatics. PET-MAD's energies favour large dipoles more than r²SCAN's do, so it probably exaggerates differences between layers. The slab's free faces can set its gap. The melt's height is fixed by an assumed volume for each oxide, which the added thickness mostly repeats.", "note": "This is one small glass. Its step scatters from glass to glass by 0.6 to 1.2 V, depending on the layer, so only the mean of many is a prediction. A state's shares are as our DFT code divides it among the atoms, and another division would give other shares.", "caution": "Some of these results are doubtful; see the notes after them.", "zero_of_the_shifts": "The blank only adds HfO₂ to HfO₂, which should shift nothing, yet its vacuum step lies 0.26 ± 0.05 V from that of the stack with no layer, for an unknown cause. So the zero of these shifts is unsure by about that much, and those from the blank were mostly more negative than the measured ones.", "threshold_shift_of_all_cells_V": {"mean": -0.62, "standard_error": 0.06, "cells": 127, "mean_from_the_stack_with_no_layer": -0.359}, "r2SCAN": {"vacuum_step_hafnia_less_silica_eV": -0.646, "slab_gap_eV": 3.86, "highest_filled_state_shares": {"Si": 0.0, "O": 0.95, "Hf": 0.05, "Dy": 0.0, "La": 0.01}, "lowest_empty_state_shares": {"Si": 0.25, "O": 0.66, "Hf": 0.01, "Dy": 0.0, "La": 0.07}, "threshold_shift_V": -1.148, "largest_force_left_eV_per_angstrom": 0.076, "dopants": {"Dy": {"effective_coordination_number": 6.13, "oxygen_bond_angstrom": 2.312, "share_of_its_oxygens_on_Si": 0.31, "share_of_its_oxygens_on_Hf": 0.54}, "La": {"effective_coordination_number": 5.02, "oxygen_bond_angstrom": 2.395, "share_of_its_oxygens_on_Si": 0.48, "share_of_its_oxygens_on_Hf": 0.39}}, "Si_O_Si_bridges": 43, "oxygens_on_one_Si": 9, "O_O_bonds": 0}, "structure_from_the_learned_potentials": {"cell_angstrom": [10.5, 10.5, 29.0], "elements": "Si O O Si O O Si O O O O O O O O O O O Si Si O Si O O O O Si Si O O Si O O Si Si O Si O Si Si O O O O Si Si O O O O O O O Si Si O O O Si Si Si O O Si O O O Si O O O Si O O O O Hf O O O O Hf O O O O Hf O O O O O O Hf O Hf O O Hf O O O O Hf Hf Hf Hf Hf O Hf Hf Hf Hf O Hf Hf Hf O Hf O O O O Hf O Hf O O O O O O O O O O Hf O O Hf O Hf O O Dy O La La O O O O La Dy O O La La La O O O O O", "tags": "00100110100011011001000010011011101100100111100001101101110010010111010111121121111211222212122221221222112121112122112211122111221212221122211211111111111111111111", "positions_angstrom": [[9.808, 4.388, 5.861], [6.827, 3.411, 7.654], [9.406, 3.164, 14.174], [0.954, 9.727, 6.308], [6.502, 7.398, 5.312], [4.678, 6.716, 9.859], [2.953, 4.471, 8.973], [2.878, 5.903, 8.216], [8.523, 7.938, 9.596], [0.759, 0.532, 5.322], [5.803, 4.938, 5.864], [9.678, 7.114, 7.316], [6.364, 5.512, 12.656], [7.129, 0.525, 11.811], [9.866, 4.404, 7.475], [2.934, 8.356, 8.95], [2.3, 2.022, 11.309], [4.779, 7.23, 7.149], [6.358, 0.833, 6.296], [8.688, 0.367, 12.411], [8.28, 4.0, 5.466], [10.03, 7.358, 5.753], [0.396, 3.266, 5.368], [7.738, 0.859, 7.195], [6.395, 4.486, 10.132], [0.888, 8.255, 5.627], [6.811, 3.658, 6.058], [9.447, 9.202, 10.09], [5.03, 7.516, 13.677], [4.859, 0.7, 7.012], [0.189, 4.618, 8.788], [2.03, 7.477, 11.416], [4.596, 0.81, 11.458], [3.263, 0.778, 7.446], [5.872, 3.443, 8.962], [7.637, 7.624, 14.026], [3.914, 7.117, 8.492], [10.159, 9.804, 7.33], [6.013, 1.562, 11.263], [6.037, 6.415, 6.507], [4.265, 3.652, 8.473], [3.148, 3.967, 13.104], [6.08, 1.995, 9.701], [1.54, 3.763, 8.591], [6.388, 6.625, 13.936], [0.844, 1.93, 6.173], [7.196, 6.24, 7.666], [6.655, 10.052, 5.315], [10.175, 5.834, 5.186], [2.828, 4.474, 10.63], [10.248, 5.41, 9.997], [2.39, 1.992, 6.736], [0.468, 8.842, 9.758], [3.157, 0.82, 10.662], [7.415, 8.677, 5.709], [9.271, 9.515, 11.683], [0.647, 3.775, 12.319], [3.263, 0.981, 9.059], [9.21, 0.554, 7.842], [8.287, 7.394, 8.084], [2.211, 3.52, 11.888], [6.299, 2.237, 5.451], [8.869, 8.301, 5.065], [1.976, 8.579, 10.259], [10.222, 1.77, 7.372], [8.476, 4.074, 11.848], [9.541, 1.673, 11.966], [6.896, 4.298, 11.686], [7.6, 8.695, 7.352], [9.012, 0.137, 9.395], [2.43, 9.941, 6.976], [9.632, 3.177, 12.59], [6.367, 5.517, 20.186], [6.589, 3.471, 16.546], [7.727, 3.248, 19.15], [6.309, 8.997, 23.924], [6.289, 4.381, 18.262], [4.719, 8.046, 18.016], [2.811, 9.0, 23.926], [10.098, 2.585, 19.652], [10.079, 7.854, 19.422], [9.739, 9.499, 18.242], [2.724, 2.712, 20.22], [4.556, 6.594, 21.921], [4.518, 5.531, 18.215], [6.488, 9.083, 16.307], [4.554, 2.596, 23.498], [9.807, 6.558, 23.883], [1.058, 9.319, 22.112], [2.808, 3.745, 23.935], [8.57, 0.156, 13.99], [6.305, 1.304, 23.868], [2.822, 0.128, 20.293], [2.808, 10.434, 22.392], [1.05, 1.349, 21.913], [6.31, 10.435, 22.396], [4.554, 1.344, 21.912], [1.029, 5.083, 18.382], [9.809, 10.438, 22.398], [9.809, 9.002, 23.93], [9.67, 5.48, 20.303], [4.559, 9.317, 22.107], [8.058, 1.348, 21.916], [4.559, 7.85, 23.502], [1.237, 1.342, 19.704], [8.231, 1.432, 19.781], [1.055, 2.596, 23.503], [2.952, 4.012, 18.548], [6.302, 3.745, 23.925], [1.122, 6.608, 19.838], [7.959, 6.914, 19.824], [9.594, 4.21, 18.607], [8.06, 7.851, 23.503], [7.932, 8.344, 18.315], [6.306, 5.185, 22.402], [2.806, 5.186, 22.408], [4.455, 6.93, 19.753], [1.012, 10.44, 18.118], [1.058, 7.853, 23.508], [9.806, 1.306, 23.873], [2.259, 2.066, 17.962], [2.635, 7.79, 19.575], [6.201, 8.1, 20.046], [9.808, 5.188, 22.409], [8.061, 6.597, 21.92], [2.798, 0.209, 16.984], [9.789, 0.108, 20.217], [8.296, 0.555, 17.956], [8.058, 4.071, 22.115], [8.062, 9.319, 22.11], [2.884, 5.358, 20.264], [2.808, 6.558, 23.879], [8.042, 5.698, 18.1], [2.804, 1.303, 23.863], [1.057, 4.072, 22.12], [6.311, 6.555, 23.873], [6.114, 9.377, 18.301], [4.857, 3.056, 18.803], [4.553, 4.068, 22.11], [8.056, 2.599, 23.502], [9.805, 3.748, 23.935], [4.344, 1.401, 19.826], [6.329, 0.478, 20.072], [1.054, 6.599, 21.925], [8.169, 2.103, 15.792], [9.714, 3.425, 16.82], [4.609, 2.995, 15.066], [0.825, 4.534, 15.346], [2.486, 8.941, 16.035], [4.528, 0.27, 18.072], [3.288, 1.223, 15.414], [3.026, 4.34, 16.462], [3.813, 6.329, 11.991], [8.151, 7.26, 16.259], [2.148, 6.47, 14.61], [9.776, 8.85, 16.388], [6.225, 9.827, 14.24], [3.874, 6.885, 16.112], [0.682, 8.173, 14.654], [2.454, 9.943, 11.027], [6.095, 2.935, 12.165], [6.29, 1.456, 14.831], [6.178, 5.968, 15.402], [10.008, 6.342, 15.45]]}, "structure_after_r2SCAN": {"cell_angstrom": [10.5, 10.5, 29.0], "elements": "Si O O Si O O Si O O O O O O O O O O O Si Si O Si O O O O Si Si O O Si O O Si Si O Si O Si Si O O O O Si Si O O O O O O O Si Si O O O Si Si Si O O Si O O O Si O O O Si O O O O Hf O O O O Hf O O O O Hf O O O O O O Hf O Hf O O Hf O O O O Hf Hf Hf Hf Hf O Hf Hf Hf Hf O Hf Hf Hf O Hf O O O O Hf O Hf O O O O O O O O O O Hf O O Hf O Hf O O Dy O La La O O O O La Dy O O La La La O O O O O", "tags": "00100110100011011001000010011011101100100111100001101101110010010111010111121121111211222212122221221222112121112122112211122111221212221122211211111111111111111111", "positions_angstrom": [[9.808, 4.388, 5.861], [6.827, 3.411, 7.654], [9.47, 3.201, 13.892], [0.954, 9.727, 6.308], [6.502, 7.398, 5.312], [4.681, 6.721, 9.841], [2.963, 4.473, 8.949], [2.878, 5.903, 8.216], [8.536, 7.932, 9.59], [0.759, 0.532, 5.322], [5.803, 4.938, 5.864], [9.678, 7.114, 7.316], [6.44, 5.447, 12.515], [7.263, 0.513, 11.66], [9.866, 4.404, 7.475], [2.937, 8.354, 8.932], [2.349, 1.959, 11.248], [4.779, 7.23, 7.149], [6.358, 0.833, 6.296], [8.844, 0.42, 12.251], [8.28, 4.0, 5.466], [10.03, 7.358, 5.753], [0.396, 3.266, 5.368], [7.738, 0.859, 7.195], [6.371, 4.486, 10.041], [0.888, 8.255, 5.627], [6.811, 3.658, 6.058], [9.494, 9.179, 10.044], [5.231, 7.506, 13.49], [4.859, 0.7, 7.012], [0.228, 4.701, 8.754], [1.99, 7.478, 11.421], [4.683, 0.761, 11.419], [3.263, 0.778, 7.446], [5.851, 3.421, 8.928], [7.868, 7.583, 13.644], [3.914, 7.117, 8.492], [10.159, 9.804, 7.33], [6.094, 1.519, 11.18], [6.037, 6.415, 6.507], [4.265, 3.652, 8.473], [3.148, 3.85, 13.04], [6.086, 1.963, 9.626], [1.536, 3.774, 8.587], [6.601, 6.617, 13.698], [0.844, 1.93, 6.173], [7.196, 6.24, 7.666], [6.655, 10.052, 5.315], [10.175, 5.834, 5.186], [2.908, 4.441, 10.586], [10.364, 5.611, 9.901], [2.39, 1.992, 6.736], [0.51, 8.847, 9.676], [3.226, 0.758, 10.65], [7.415, 8.677, 5.709], [9.4, 9.514, 11.629], [0.705, 3.812, 12.066], [3.3, 0.941, 9.05], [9.21, 0.554, 7.842], [8.287, 7.394, 8.084], [2.267, 3.464, 11.775], [6.299, 2.237, 5.451], [8.869, 8.301, 5.065], [1.988, 8.557, 10.245], [10.222, 1.77, 7.372], [8.549, 4.07, 11.546], [9.657, 1.704, 11.69], [6.961, 4.269, 11.537], [7.6, 8.695, 7.352], [9.013, 0.112, 9.376], [2.43, 9.941, 6.976], [9.7, 3.207, 12.33], [6.736, 5.442, 19.729], [6.888, 3.44, 16.104], [8.069, 3.168, 18.658], [6.662, 8.913, 23.454], [6.642, 4.355, 17.808], [5.026, 8.052, 17.65], [3.164, 8.916, 23.456], [10.435, 2.513, 19.231], [10.441, 7.784, 18.95], [10.078, 9.438, 17.787], [3.052, 2.656, 19.806], [4.909, 6.51, 21.451], [4.866, 5.495, 17.801], [6.817, 8.993, 15.94], [4.907, 2.512, 23.028], [10.16, 6.474, 23.413], [1.411, 9.235, 21.642], [3.161, 3.661, 23.465], [8.795, 0.286, 13.827], [6.658, 1.22, 23.398], [3.168, 0.054, 19.814], [3.161, 10.35, 21.922], [1.403, 1.264, 21.443], [6.663, 10.351, 21.926], [4.907, 1.26, 21.442], [1.365, 5.013, 17.92], [10.162, 10.354, 21.928], [10.162, 8.918, 23.46], [10.025, 5.406, 19.846], [4.912, 9.233, 21.637], [8.411, 1.264, 21.446], [4.912, 7.766, 23.032], [1.581, 1.275, 19.264], [8.585, 1.374, 19.332], [1.408, 2.512, 23.033], [3.312, 3.959, 18.148], [6.656, 3.661, 23.455], [1.457, 6.531, 19.376], [8.327, 6.84, 19.371], [9.94, 4.125, 18.165], [8.414, 7.767, 23.033], [8.29, 8.285, 17.891], [6.659, 5.101, 21.932], [3.16, 5.102, 21.938], [4.8, 6.881, 19.332], [1.315, 10.436, 17.632], [1.412, 7.768, 23.038], [10.159, 1.222, 23.403], [2.727, 1.963, 17.573], [2.965, 7.712, 19.122], [6.572, 8.022, 19.626], [10.161, 5.104, 21.939], [8.414, 6.512, 21.45], [3.134, 0.102, 16.575], [10.132, 0.027, 19.749], [8.611, 0.481, 17.514], [8.412, 3.986, 21.645], [8.415, 9.235, 21.64], [3.229, 5.294, 19.816], [3.161, 6.473, 23.409], [8.418, 5.632, 17.637], [3.157, 1.219, 23.393], [1.41, 3.988, 21.65], [6.664, 6.471, 23.403], [6.478, 9.331, 17.921], [5.214, 3.031, 18.385], [4.906, 3.984, 21.64], [8.409, 2.515, 23.032], [10.158, 3.663, 23.465], [4.675, 1.348, 19.341], [6.675, 0.404, 19.615], [1.407, 6.515, 21.455], [8.428, 1.986, 15.478], [10.113, 3.268, 16.427], [4.861, 2.894, 14.755], [1.136, 4.449, 14.976], [2.806, 8.838, 15.627], [4.914, 0.236, 17.591], [3.536, 1.073, 14.969], [3.332, 4.292, 16.08], [3.807, 6.282, 12.03], [8.511, 7.216, 15.842], [2.535, 6.411, 14.129], [10.112, 8.796, 15.931], [6.397, 9.767, 13.951], [4.167, 6.855, 15.825], [1.018, 8.102, 14.173], [2.508, 9.897, 11.032], [6.194, 2.899, 12.069], [6.479, 1.353, 14.562], [6.474, 5.995, 15.18], [10.347, 6.284, 14.984]]}, "notes_on_the_results": {"known_limit": "Where our DFT code holds a lanthanide's 4f shell in the core, it uses pslibrary's PAW files with an added f projector. That projector was set by agreement with VASP, so a repeat in VASP isn't wholly independent. "}, "run_times": ["melt and quench of 2 cells with the learned potential PET-MAD, 64 runs (164 atoms): 2,838 to 6,521 s each on 4 vCPUs (AMD EPYC, Intel Xeon).", "r²SCAN relaxation in our DFT code, 127 runs (164 atoms): 148 to 838 s each on 16 vCPUs (AMD EPYC, Intel Xeon).", "HSE06 single point in our DFT code, 4 runs (164 atoms): 502 to 893 s each on 16 vCPUs (AMD EPYC, Intel Xeon)."]}